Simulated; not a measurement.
{"formula": "In(SeO3)(OH)", "space_group": "P-1", "property": "point defect", "of": {"defect": "O vacancy", "site": ["O", "2i", 0.1432, 0.1565, 0.7074]}, "method": {"name": "DD-RSH-CAM supercell at one k-point, with the atoms held where r²SCAN left them after a search in PBEsol, and corrected for its size", "program": "VASP 6.6.1, with our DFT code for the band gap and the permittivities, and pydefect 0.10.1 for the correction", "known_error": "Seven anion vacancies' levels were 0.2 eV from measured ones on average."}, "notes": ["Only the nearest neighbours are listed, so longer bonds may be left out.", "In our tests on nine oxides of Zn, Cd or main-group metals, DD-RSH-CAM's gap was always wider than the measured one, by 0.7 eV on average. So this gap may be too wide, and levels may lie nearer one edge or both than is given.", "The remaining notes are on the crystal's structure and ground state.", "The gap in r²SCAN is typically 20 to 30% too narrow, by our tests."], "caution": "Some of these results are doubtful; see the notes after them.", "structure": {"cell": {"a": 5.686, "b": 8.051, "c": 8.171, "alpha": 87.96, "beta": 79.69, "gamma": 83.1}, "sites": [["In", "2i", 0.1075, 0.0211, 0.1857], ["In", "2i", 0.308, 0.6853, 0.4862], ["H", "2i", 0.1564, 0.2393, 0.3918], ["H", "2i", 0.4873, 0.0792, 0.6972], ["Se", "2i", 0.102, 0.3596, 0.765], ["Se", "2i", 0.4285, 0.7297, 0.8817], ["O", "2i", 0.0082, 0.2146, 0.3598], ["O", "2i", 0.1432, 0.1565, 0.7074], ["O", "2i", 0.151, 0.5647, 0.3056], ["O", "2i", 0.1677, 0.8656, 0.959], ["O", "2i", 0.3269, 0.4367, 0.615], ["O", "2i", 0.3549, 0.8826, 0.3148], ["O", "2i", 0.36, 0.1806, 0.0469], ["O", "2i", 0.4737, 0.7852, 0.678]], "relaxed_in": "r²SCAN", "starting_structure": "a calculated one from the Materials Project"}, "values": {"host_band_gap_eV": 6.89, "stable_charges": null, "transition_levels": [{"charges": "+2/+1", "above_valence_band_eV": 2.32, "below_conduction_band_eV": 4.56}, {"charges": "+1/0", "above_valence_band_eV": 3.62, "below_conduction_band_eV": 3.27}, {"charges": "0/-2", "above_valence_band_eV": null, "below_conduction_band_eV": null}]}, "ground_state": {"method": "r²SCAN", "program": "our DFT code", "energy_above_hull_meV_per_atom": 0, "magnetic_order": "none"}, "notes_on_the_results": {"notes": ["Charges from +2 to −2 were calculated, in a supercell of 84 atoms whose images lie 10.4 Å apart. There, at one mean-value k-point, away from Γ, VASP relaxed 16 defect structures with PBEsol, and then, with r²SCAN, the best at each charge that the defect held. A relaxation stops, often at its first step in the second functional, once it is predicted to gain under 4 meV more in the first or 8 meV in the second, and that gain is counted. One that runs out of steps may have up to 50 meV left. The size correction (after Kumagai and Oba) uses a static permittivity of 6.8 to 9.3 by axis. Of three sites it is on the one that is lowest at a charge of +2, by 0.11 and 0.13 eV in PBEsol. Its other charges were started only there, and on another site its levels may differ. Of the eight sites that O has, only three were calculated.", "VASP then ran DD-RSH-CAM on five of the defect's structures and on the perfect cell, with the atoms held. Those are the states that were stable in r²SCAN or might become so, and the hybrid hasn't tested any other charge. The valence-band top is the perfect cell's highest level, moved by r²SCAN's step from its k-point to the true top, and the gap of 6.9 eV is DD-RSH-CAM's by our DFT code. DD-RSH-CAM's share of exact exchange falls from 100% at short range to 31% at long range, which is the inverse of the crystal's electronic permittivity, and is half way between at 0.4 Å.", "The study in r²SCAN has these doubts. At a charge of −2, but for the move of the conduction-band bottom to HSE06's, electrons are bound hardly more deeply than in the perfect crystal, if at all, and may lie on the host. So that charge isn't counted. Whether a charge more negative than 0 is stable isn't known, since that turns on an energy that this method can't give. The hybrid ran only on its structures, so a level beside a charge of −2 isn't settled here either.", "As the Fermi level rises through the gap, the defect's charge seems to go from +2 to +1, then 0, then −2. (+2/+1) lies 2.32 eV above the valence-band top and 4.56 eV below the conduction-band bottom. (+1/0) lies 3.62 eV above the valence-band top and 3.27 eV below the conduction-band bottom. (0/−2) isn't settled, and came out 5.40 eV above the valence-band top and 1.48 eV below the conduction-band bottom. It takes more than one electron at once (negative U), and there the charge −1 lies 0.12 eV higher.", "Counting from the valence-band top, the study from r²SCAN's energies, in HSE06's gap of 5.2 eV, has (+2/+1) at 1.23 eV; (+1/0) at 2.41 eV; (0/−2) at 4.15 eV. That puts (+2/+1) 3.94 eV, (+1/0) 2.75 eV and (0/−2) 1.01 eV below HSE06's conduction-band bottom. Not all of that study's levels are settled.", "At a charge of +2, one Se atom nearby moves 1.2 Å away from the site, and then has 3 O at 1.64 to 1.93 Å. At a charge of +1, with one unpaired electron and 82% of the atoms' spin on one Se and one O, its nearest Se (at first 1.70 Å away) moves about 0.05 Å inwards, and its nearest H (at first 1.97 Å away) moves about 0.5 Å outwards. At a charge of 0, its nearest Se (at first 1.70 Å away) moves about 0.1 Å inwards, and its nearest H (at first 1.97 Å away) moves about 0.45 Å outwards. At a charge of −2, its nearest Se (at first 1.70 Å away) moves about 0.55 Å inwards, and its nearest H (at first 1.97 Å away) moves about 0.45 Å outwards.", "At a charge of −2, DD-RSH-CAM leaves a force of 2.1 eV/Å, net of any in the perfect cell, on an atom, so that state might gain up to some tenths of an eV by relaxing.", "The remaining notes are on the crystal's structure and ground state.", "Learned potentials relaxed some other structures of this formula and put them higher, and DFT didn't calculate them, so one may still be lower."]}, "run_times": {"this_property": ["Our DFT code, r²SCAN DFPT permittivity and Born charges with their ground state (28 atoms, 32 k-points, further k-points of its own for the field's response): 17 s on 16 vCPUs (AMD EPYC).", "Our DFT code, RPA@r²SCAN dielectric matrix at one q-point with its ground state (28 atoms, 2 k-points, 1,524 empty bands, 150 eV screening cutoff): 74 s on 16 vCPUs (Intel Xeon).", "Our DFT code, DD-RSH-CAM single point (28 atoms, 18 k-points): 95 s on 16 vCPUs (AMD EPYC).", "Our DFT code, r²SCAN single point (28 atoms, 32 k-points): 9 s on 16 vCPUs (AMD EPYC).", "Our DFT code, HSE06 single point (28 atoms, 18 k-points): 1.7 min on 16 vCPUs (AMD EPYC).", "Our DFT code, r²SCAN single point with band energies (28 atoms, 60 k-points, bands at 4 k-points): 10 s on 16 vCPUs (AMD EPYC).", "Our DFT code, r²SCAN DFPT Γ-point phonons, permittivity and Born charges with their ground state (28 atoms, 32 k-points, further k-points of its own for the field's response): 90 s on 16 vCPUs (AMD EPYC).", "pydefect, finite-size charge corrections, 20 runs: 2 to 4 s each on 4 vCPUs, summing to 57 s.", "Its runs, timed or not, include those on the perfect crystal, and the semilocal search for the defect's structures."]}}